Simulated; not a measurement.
{"property": "how strain changes a hop's barrier", "host": "zinc-blende AlAs", "formula": "AlAs", "defect": "an interstitial Au", "symbol": "Au_i", "method": "Plane-wave PAW DFT, in a supercell of 256 sites with one k-point away from Γ, Gaussian smearing of 0.01 eV and no symmetry, at 0 K and without vibrations, dispersion or spin–orbit coupling. The starts are the lowest form and the highest saddle of the lowest path for long-range travel that a search with elastic bands had found in r²SCAN, without strain and with an older build. r²SCAN relaxed the atoms to 0.005 eV/Å without strain, and to 0.01 at each strain of the series. The saddle, to twice those forces, came from a minimum-mode search that tested its curvature and order once but not its ends, and was mostly followed by relaxations across that mode and our own Newton steps along it. HSE06 and PBEsol each moved the atoms again, without strain. Each method has its own lattice and elastic constants, and its cutoff's middle is 450 eV in r²SCAN, 390 eV in HSE06 and 390 eV in PBEsol. Each relaxed cell was searched for lower electronic states. A strained one starts from the unstrained structure and magnetic order, so another form may come lower under strain. Dipoles come from the stress less the perfect supercell's, averaged over the defect's own symmetry. Charged formation energies have Kumagai and Oba's correction, with r²SCAN's static permittivity and its slope in the strain. Their dipoles take the band edge's own slope, in place of the program's estimated offset. A barrier is a plain difference of energies.", "known_error": "This kind missed its check against measurements. The main methods missed five measured migration volumes, all small, by 93% of their mean size on average. Only one was in a host with a gap, germanium, where r²SCAN has the right sign but over twice the size. No saddle's anisotropy was checked. A migration volume can depend on the supercell's size, mostly in oxides and Ge. In r²SCAN a larger supercell changed 13 of 77 migration volumes by over 10% and 0.5 Å³, with a median of 19% among those. Ten of them were among the 32 in oxides, and two among the five in Ge.", "definitions": "Strain and stress are positive in tension. The conventional cell's a lies along x and its b in the plane of x and y, and tensors are listed as xx, yy, zz, yz, xz and xy. The elastic dipole is minus the formation energy's slope in the strain, with the atoms' chemical potentials fixed. The relaxation volume is that energy's slope in the pressure, where 1 Å³ is 6.24 meV/GPa. It's the crystal's change of volume at a fixed number of sites. An atom's listed neighbours are only its nearest, and may leave out bonds that are over about a tenth longer. A charged defect's values depend on where its electrons go, and have the Fermi level tied to the valence band's top unless they name the conduction band. Where a strain splits either edge, dipoles and slopes take its mean. The barrier is the saddle's energy over the lowest form's, which needn't lie beside it, and leaves out the defect's formation. The migration dipole is the saddle's less the mean over the lowest form's orientations, and a positive migration volume means that pressure raises the barrier. Under biaxial strain the crystal is a film on the named plane with a free face, and under uniaxial stress a bar along the named direction with free sides, both by linear elasticity. Slopes are for the printed orientation under each equivalent plane or direction. The series takes at each sign the one that lowers the energy most, as if the defect could turn, and does so for the form and the saddle separately, so it gives the easiest copy of this hop, which needn't be enough for long-range travel. The barrier's slopes hold only while a strain splits the lowest form's orientations by less than kT.", "notes": ["Another saddle on the path lay within 0.15 eV of this one, and could become the highest under strain.", "This charge needn't be the stable one at a given Fermi level."], "host_crystal": {"space_group": "F-43m", "a_b_c_Å": {"r²SCAN": [5.679, 5.679, 5.679], "HSE06": [5.683, 5.683, 5.683], "PBEsol": [5.674, 5.674, 5.674]}, "volume_per_atom_Å3": {"r²SCAN": 22.89, "HSE06": 22.94, "PBEsol": 22.84}, "bulk_modulus_GPa": {"r²SCAN": 76, "HSE06": 76, "PBEsol": 72}, "elastic_constants_in_r²SCAN_GPa": {"C11": 116, "C12": 55, "C44": 58}, "band_gap_eV": {"r²SCAN": 1.81, "HSE06": 2.09, "PBEsol": 1.34}, "gap_under_pressure_meV_per_GPa": {"r²SCAN": -19.6, "HSE06": -21.4, "PBEsol": -23.3}}, "lowest_form": {"charge": 1, "net_spin_μB": 0, "structure_in_r²SCAN": {"point_group_within_0.04_Å": "3m", "in_words": "One Au lies between the sites, with 3 Al at 2.54 Å and 3 As at 2.54 Å.", "nearest_atoms_Å": ["Au 0.00 0.00 0.00", "Al 0.74 -0.74 2.31", "Al -2.31 -0.74 -0.74", "As 2.28 0.79 0.79", "As -0.79 0.79 -2.28", "As -0.79 -2.28 0.79", "Al 0.74 2.31 -0.74"]}, "Bader_charges_and_volumes_in_r²SCAN": "Au -0.87 e and 24.4 Å³; the perfect host's Al +2.11 e and 7.2 Å³; the perfect host's As -2.11 e and 38.6 Å³", "elastic_dipole_eV": {"r²SCAN": [9.0, 9.0, 9.0, -0.5, 0.5, 0.5], "HSE06": [8.7, 8.7, 8.7, -0.6, 0.6, 0.6], "PBEsol": [8.2, 8.2, 8.2, -0.5, 0.5, 0.5]}, "relaxation_volume_Å3": {"r²SCAN": 19.0, "HSE06": 18.5, "PBEsol": 18.2}, "relaxation_volume_with_the_Fermi_level_at_the_conduction_band_Å3": {"r²SCAN": 15.8, "HSE06": 15.1, "PBEsol": 14.4}}, "saddle": {"charge": 1, "net_spin_μB": 0, "structure_in_r²SCAN": {"point_group_within_0.04_Å": "3m", "in_words": "One Au lies between the sites, with 4 Al at 2.57 to 2.65 Å and 6 As at 2.84 to 2.96 Å.", "nearest_atoms_Å": ["Au 0.00 0.00 0.00", "Al -1.44 -1.44 -1.58", "Al -1.44 1.58 1.44", "Al 1.58 -1.44 1.44", "Al 1.53 1.53 -1.53", "As 0.07 0.07 2.84", "As 0.07 -2.84 -0.07", "As -2.84 0.07 -0.07", "As 0.06 0.06 -2.96", "As 2.96 0.06 -0.06", "As 0.06 2.96 -0.06"]}, "Bader_charges_and_volumes_in_r²SCAN": "Au -0.64 e and 22.2 Å³", "elastic_dipole_eV": {"r²SCAN": [7.3, 7.3, 7.3, 0.3, 0.3, -0.3], "HSE06": [7.1, 7.1, 7.1, 0.3, 0.3, -0.3], "PBEsol": [6.7, 6.7, 6.7, 0.3, 0.3, -0.3]}, "relaxation_volume_Å3": {"r²SCAN": 15.6, "HSE06": 15.0, "PBEsol": 15.0}, "relaxation_volume_with_the_Fermi_level_at_the_conduction_band_Å3": {"r²SCAN": 12.4, "HSE06": 11.6, "PBEsol": 11.2}}, "hop": {"largest_moves_between_its_ends": "Au by (0.0, 1.5, -1.5) Å", "barrier_eV": {"r²SCAN": 0.23, "HSE06": 0.19, "PBEsol": 0.12}, "migration_dipole_eV": {"r²SCAN": [-1.6, -1.6, -1.6, 0.3, 0.3, -0.3], "HSE06": [-1.6, -1.6, -1.6, 0.3, 0.3, -0.3], "PBEsol": [-1.4, -1.4, -1.4, 0.3, 0.3, -0.3]}, "migration_volume_Å3": {"r²SCAN": -3.4, "HSE06": -3.5, "PBEsol": -3.2}, "slopes_of_the_barrier": {"meV_per_%_of_biaxial_strain": {"(0 0 1), (0 1 0), (1 0 0)": {"r²SCAN": 17, "HSE06": 17, "PBEsol": 14}}, "meV_per_%_of_strain_under_uniaxial_stress": {"[1 1 0], [1 0 -1], [0 1 -1]": {"r²SCAN": 11, "HSE06": 11, "PBEsol": 11}, "[1 -1 0], [0 1 1], [1 0 1]": {"r²SCAN": 5, "HSE06": 6, "PBEsol": 3}}}, "classical_rates_with_an_assumed_prefactor_of_1e13_per_s": {"at_400_°C": "A method's barrier is under 3 kT, so such a rate doesn't apply."}}, "agreement_of_the_methods": "Each of the defect's volumes and slopes has 3 methods. Of the 7 that aren't close to zero, they agree on every sign, and their range is a median 8% of the largest size.", "series_in_r²SCAN": {"hydrostatic_pressure": {"volume_change_%": [-1.5, 0.0, 1.5], "pressure_GPa": [1.17, 0.0, -1.1], "lowest_form": {"mean_distance_from_Au_to_its_3_nearest_Al_Å": [2.529, 2.537, 2.546]}, "saddle": {"mean_distance_from_Au_to_its_4_nearest_Al_Å": [2.583, 2.592, 2.6]}, "barrier_eV": [0.209, 0.233, 0.257]}, "biaxial_strain_on_(0 0 1)_unless_another_is_named": {"strain_%": [-2.0, -1.0, 0.0, 1.0, 2.0], "stress_GPa": [-2.55, -1.23, 0.0, 1.15, 2.24], "volume_change_per_unit_strain": 1.05, "lowest_form": {"mean_distance_from_Au_to_its_3_nearest_Al_Å": [2.526, 2.531, 2.537, 2.544, 2.55]}, "saddle": {"mean_distance_from_Au_to_its_4_nearest_Al_Å": [2.584, 2.586, 2.592, 2.598, 2.608]}, "barrier_eV": [0.174, 0.208, 0.233, 0.24, 0.224]}, "uniaxial_stress_along_[1 1 0]_unless_another_is_named": {"strain_%": [-1.0, 0.0, 1.0], "stress_GPa": [-1.2, 0.0, 1.15], "volume_change_per_unit_strain": 0.52, "lowest_form": {"direction": ["[1 -1 0]", null, "[1 1 0]"], "mean_distance_from_Au_to_its_3_nearest_Al_Å": [2.537, 2.537, 2.543]}, "saddle": {"direction": ["[1 1 0]", null, "[1 -1 0]"], "mean_distance_from_Au_to_its_4_nearest_Al_Å": [2.589, 2.592, 2.595]}, "barrier_eV": [0.225, 0.233, 0.241]}}, "run_times": ["r²SCAN relaxation and search for lower states of the perfect supercell, in the DFT code (256 atoms): 180 s on 32 vCPUs (AMD EPYC).", "r²SCAN relaxation and search for lower states, in the DFT code (257 atoms): 503 s on 32 vCPUs (AMD EPYC 9755).", "r²SCAN relaxations and searches for lower states under strain of the perfect supercell, in the DFT code, 4 runs (256 atoms): 453 to 918 s each on 32 vCPUs (AMD EPYC).", "r²SCAN relaxations and searches for lower states under strain, in the DFT code (257 atoms): 2,924 s on 32 vCPUs (Intel Xeon 6975P-C).", "r²SCAN saddle search and search for lower states, in the DFT code (257 atoms): 1,832 s on 32 vCPUs (Intel Xeon 6975P-C).", "r²SCAN saddle searches and searches for lower states under strain, in the DFT code (257 atoms): 4,316 s on 32 vCPUs (Intel Xeon 6975P-C).", "HSE06 relaxation and search for lower states of the perfect supercell, in the DFT code (256 atoms): 62 s on one H200.", "HSE06 relaxation and search for lower states, in the DFT code (257 atoms): 82 s on one H100.", "HSE06 saddle search and search for lower states, in the DFT code (257 atoms): 69 s on one H100.", "PBEsol relaxation and search for lower states of the perfect supercell, in the DFT code (256 atoms): 256 s on 16 vCPUs (AMD EPYC).", "PBEsol relaxation and search for lower states, in the DFT code (257 atoms): 388 s on 16 vCPUs (Intel Xeon 6975P-C).", "PBEsol saddle search and search for lower states, in the DFT code (257 atoms): 437 s on 16 vCPUs (Intel Xeon 6975P-C)."]}